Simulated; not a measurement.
{"formula": "BaHgS2", "space_group": "Pmc2_1", "property": "Seebeck coefficient against doping and temperature", "of": {"carriers": "electrons"}, "method": {"name": "Boltzmann equation at a constant relaxation time, on HSE06's bands with spin–orbit coupling, as our own script fitted them to its levels and r²SCAN's", "program": "The DFT code and BoltzTraP2 26.3.1", "known_error": "In our only tests with gaps over 1 eV in r²SCAN, on three oxides and TiCoSb, whose gaps reach 2.2 eV, it fell short of all 14 measured coefficients, typically by a third. Our checks add no k-points between the lines that a note describes, so a value can occasionally be off by several times what they show, above all where many bands cross near an edge, as in a supercell."}, "notes": ["Each mass is that of one parabolic band with as many electrons and the same conductivity or Seebeck coefficient.", "The values without an axis are for grains of all orientations side by side.", "While one sign of carrier conducts, the coefficient depends on how the relaxation time changes with energy, and not on its length. The second set of values has scattering in proportion to the density of states, which in doped crystals missed measurements by more, nearly always falling short, and sometimes had the wrong sign.", "The highest power factor is sought among the dopings of 10¹⁷ to 10²¹ per cm³ that give the coefficient the carriers' own sign, and leave the Fermi level within 0.5 eV of the gap.", "Doping only moves the Fermi level in the static crystal's bands, which is crude at 10²¹ per cm³. Phonon drag and polarons are left out, and whether the crystal can be so doped or so heated isn't calculated.", "The remaining notes are on the crystal's structure and ground state.", "The gap in r²SCAN+rVV10 is typically 20 to 30% too narrow, by our tests."], "caution": "Some of these results are doubtful; see the notes after them.", "structure": {"cell": {"a": 4.218, "b": 14.363, "c": 7.337}, "sites": [["Ba", "2a", 0, 0.1015, 0], ["Ba", "2a", 0, 0.3911, 0.3221], ["Hg", "2b", 0.5, 0.142, 0.5035], ["Hg", "2b", 0.5, 0.3523, 0.8395], ["S", "2a", 0, 0.2234, 0.6155], ["S", "2b", 0.5, 0.0159, 0.2745], ["S", "2b", 0.5, 0.262, 0.1067], ["S", "2b", 0.5, 0.4688, 0.6142]], "relaxed_in": "r²SCAN+rVV10", "starting_structure": "a measured one from the Crystallography Open Database"}, "values": {"net_doping_per_cm3": [1e+18, 1e+19, 1e+20, 1e+21], "seebeck_coefficient_microvolt_per_K": {"300 K": [-372, -184, -55, null], "600 K": [-464, -270, -105, null], "900 K": [-519, -323, -145, null]}, "seebeck_coefficient_with_scattering_by_density_of_states_microvolt_per_K": {"300 K": [-323, -139, -16, null], "600 K": [-406, -213, -56, null], "900 K": [-459, -264, -94, null]}, "seebeck_coefficient_by_axis_microvolt_per_K": {"a": {"300 K": [-373, -187, -64, null], "600 K": [-472, -279, -117, null], "900 K": [-530, -334, -156, null]}, "b": {"300 K": [-363, -174, -17, null], "600 K": [-431, -234, -39, null], "900 K": [-465, -266, -68, null]}, "c": {"300 K": [-377, -190, -60, null], "600 K": [-472, -278, -113, null], "900 K": [-530, -334, -156, null]}}, "conductivity_over_relaxation_time_1e18_per_ohm_m_s": {"300 K": [0.076, 0.75, 6.1, null], "600 K": [0.068, 0.67, 5.6, null], "900 K": [0.06, 0.59, 5.2, null]}, "conductivity_over_relaxation_time_by_axis_1e18_per_ohm_m_s": {"a": {"300 K": [0.13, 1.3, 11, null], "600 K": [0.12, 1.2, 11, null], "900 K": [0.11, 1.1, 10, null]}, "b": {"300 K": [0.055, 0.53, 3.1, null], "600 K": [0.042, 0.4, 2.4, null], "900 K": [0.03, 0.29, 1.8, null]}, "c": {"300 K": [0.046, 0.46, 4.1, null], "600 K": [0.044, 0.43, 3.9, null], "900 K": [0.04, 0.4, 3.7, null]}}, "undoped_seebeck_coefficient_microvolt_per_K": {"900 K": -768}, "undoped_seebeck_coefficient_with_scattering_by_density_of_states_microvolt_per_K": {"900 K": -1078}, "undoped_seebeck_coefficient_by_axis_microvolt_per_K": {"a": {"900 K": -834}, "b": {"900 K": -916}, "c": {"900 K": -520}}, "undoped_conductivity_over_relaxation_time_1e18_per_ohm_m_s": {"900 K": 3.1e-05}, "undoped_conductivity_over_relaxation_time_by_axis_1e18_per_ohm_m_s": {"a": {"900 K": 5.6e-05}, "b": {"900 K": 1.5e-05}, "c": {"900 K": 2.4e-05}}, "undoped_carriers_of_each_sign_per_cm3": {"900 K": 430000000000000.0}, "fermi_level_above_the_conduction_band_bottom_eV": {"300 K": [-0.05, 0.03, 0.18, null], "600 K": [-0.15, -0.03, 0.16, null], "900 K": [-0.28, -0.1, 0.13, null]}, "conductivity_mass_in_electron_masses": {"300 K": [0.37, 0.38, 0.46, null], "600 K": [0.41, 0.42, 0.5, null], "900 K": [0.47, 0.47, 0.54, null]}, "seebeck_mass_in_electron_masses": {"300 K": [0.39, 0.39, 0.4, null], "600 K": [0.4, 0.4, 0.41, null], "900 K": [0.41, 0.41, 0.42, null]}, "highest_power_factor_over_relaxation_time_1e10_W_per_m_K2_s": {"300 K": 2.7, "600 K": 6.8, "900 K": 11}, "doping_at_that_power_factor_per_cm3": {"300 K": 2e+19, "600 K": 5e+19, "900 K": 9e+19}, "seebeck_coefficient_at_that_power_factor_microvolt_per_K": {"300 K": -136, "600 K": -148, "900 K": -153}, "gap_of_these_bands_eV": 1.95}, "ground_state": {"method": "r²SCAN+rVV10", "program": "dft", "energy_above_hull_meV_per_atom": 0, "magnetic_order": "none"}, "notes_on_the_results": {"notes": ["The bands are r²SCAN's, corrected by a fit to HSE06's own levels at 35 k-points. Near the edges the fit misses a point that is left out of it by about 8 meV, on average.", "The bands have a gap of 1.95 eV, against a gap of 1.45 eV in r²SCAN with spin–orbit coupling.", "The sums count the calculated bands' states within 1.2 eV of the band edges, with BoltzTraP2's limit on the Fermi function's argument (fd._FD_XMAX) set to 60. For the second set, our script finds the mean squared velocity at each energy in bins of 0.005 meV, on up to eight randomly shifted k-meshes.", "BoltzTraP2 interpolated the bands from 462 k-points that symmetry leaves distinct, and misses further points near the edges by about 3 meV. The crystal's lattice planes lie up to 14.4 Å apart, so each k-point near a band edge was put on a line of 16 across the zone, at right angles to those planes. As a check, the sums were repeated with lines of half as many, and with a Fourier series that is smoother from one line to the next, each time with other random shifts. That changes the given tables of Seebeck coefficients and conductivities by 1% or less, with a coefficient's size taken as at least 86 μV/K and at most 500.", "The undoped values hang on the gap, and the coefficient above all on the assumption that electrons and holes have the same relaxation time. At 900 K they hold only for a perfect crystal, since a real one's defects can outnumber so few carriers. At 300 and 600 K so few carriers cross the gap that they aren't given.", "A null Seebeck coefficient at one doping is where the Fermi level would lie over 0.5 eV beyond the gap, which wasn't calculated."]}, "run_times": {"this_property": ["r²SCAN single point, 2 runs (16 atoms): 15 s (24 k-points) and 32 s (84 k-points) on 4 vCPUs (AMD EPYC).", "r²SCAN single point with band energies (16 atoms, 24 k-points, bands at 44 k-points): 10 s on 16 vCPUs (AMD EPYC).", "r²SCAN single point with band energies, 2 runs (16 atoms, 24 k-points): 18 s (bands at 8 k-points) and 18 s (bands at 7 k-points) on 4 vCPUs (AMD EPYC).", "r²SCAN+SOC single point with band energies, 6 runs (16 atoms, 24 k-points): from 19 s (bands at 5 k-points) to 1.7 min (bands at 77 k-points) on 16 vCPUs (AMD EPYC), summing to 4.3 min.", "Gaussian-process model of a hybrid's correction to the bands, 3 runs: 1 to 2 s each on 4 vCPUs (AMD EPYC), summing to 4 s.", "HSE06+SOC single point with band energies, 2 runs (16 atoms, 8 k-points, light settings): 2.5 min (bands at 18 k-points) and 2.6 min (bands at 12 k-points) on 32 vCPUs (AMD EPYC).", "r²SCAN+SOC single point with band energies, 4 runs (16 atoms, 24 k-points, bands at 85 k-points): 98 s to 5.4 min each on 16 vCPUs (Intel Xeon), summing to 11 min.", "BoltzTraP2, band interpolation and Boltzmann transport, 3 runs (16 atoms, 26 bands): from 16 s (252 irreducible k-points) to 26 s (462 irreducible k-points) on 4 vCPUs (AMD EPYC), summing to 64 s.", "Together these used 7.1 vCPU-hours."]}}